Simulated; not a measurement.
{"series": "Ions by the loss of X from B(NEt2)X, in the gas", "what_changes": "the ligand X", "about": "These values are gathered from the members' own records, and the series may have further members that aren't given here. A pair of members is compared in the methods that have both. The methods disagree on it if two put it in opposite orders, each by more than any stated margin, and it's otherwise too close to tell if one is within that margin. Signs are counted likewise. A percentage is null where the mean size is within the margin. Agreement between methods doesn't show that they're right.", "quantities": [{"quantity": "the threshold at 0 K of dissociative attachment, with the electron on what is lost, in eV", "methods_and_checks": ["A threshold is the least energy that an electron has to bring for the parts at rest, with no barrier or resonance calculated, and a negative one means that the step gives out energy. Single points in PySCF, in a triple-zeta basis with diffuse functions (quadruple zeta for CCSD(T)), on ωB97X-D3(BJ) structures, with a shared spin–orbit shift and, unless the value is vertical, zero-point energy. A member may never have been made. Each ion has the lowest form that any start reached. Other isomers weren't searched for, and may lie lower. Thresholds of attachment aren't checked against measurements."], "members": [{"member": "e⁻ + BH(NEt2) → B(NEt2) + H⁻ (X = H)", "ωB97M-V": 2.08, "PBE0-D3(BJ)": 2.53, "r²SCAN-D4": 2.56, "B2GP-PLYP-D3(BJ)": 2.49, "CCSD(T)": 2.17}, {"member": "e⁻ + BMe(NEt2) → B(NEt2) + CH3⁻ (X = Me)", "ωB97M-V": 2.76, "PBE0-D3(BJ)": 3.21, "r²SCAN-D4": 3.21, "B2GP-PLYP-D3(BJ)": 2.97, "CCSD(T)": 2.75}, {"member": "e⁻ + BCl(NEt2) → B(NEt2) + Cl⁻ (X = Cl)", "ωB97M-V": 0.06, "PBE0-D3(BJ)": 0.51, "r²SCAN-D4": 0.57, "B2GP-PLYP-D3(BJ)": 0.28, "CCSD(T)": 0.13}], "agreement": {"margin": 0.05, "all methods": {"on_each_member's_sign": {"agree": 3, "disagree": 0}, "on_each_pair's_order": {"agree": 3, "disagree": 0}}, "PBE0-D3(BJ) against ωB97M-V": {"on_each_member's_sign": {"agree": 3, "disagree": 0}, "on_each_pair's_order": {"agree": 3, "disagree": 0}, "mean_difference": 0.45, "mean_absolute_difference_as_percent_of_the_mean_size": 27.6, "mean_absolute_difference_in_changes_between_members_as_percent_of_their_mean_size": 0.0}, "r²SCAN-D4 against ωB97M-V": {"on_each_member's_sign": {"agree": 3, "disagree": 0}, "on_each_pair's_order": {"agree": 3, "disagree": 0}, "mean_difference": 0.48, "mean_absolute_difference_as_percent_of_the_mean_size": 29.4, "mean_absolute_difference_in_changes_between_members_as_percent_of_their_mean_size": 2.2}, "B2GP-PLYP-D3(BJ) against ωB97M-V": {"on_each_member's_sign": {"agree": 3, "disagree": 0}, "on_each_pair's_order": {"agree": 3, "disagree": 0}, "mean_difference": 0.28, "mean_absolute_difference_as_percent_of_the_mean_size": 17.1, "mean_absolute_difference_in_changes_between_members_as_percent_of_their_mean_size": 7.4}, "CCSD(T) against ωB97M-V": {"on_each_member's_sign": {"agree": 3, "disagree": 0}, "on_each_pair's_order": {"agree": 3, "disagree": 0}, "mean_difference": 0.05, "mean_absolute_difference_as_percent_of_the_mean_size": 3.5, "mean_absolute_difference_in_changes_between_members_as_percent_of_their_mean_size": 3.7}}}, {"quantity": "the threshold at 0 K of dissociative ionisation, in eV", "methods_and_checks": ["A threshold is the least energy that an electron has to bring for the parts at rest, with no barrier or resonance calculated, and a negative one means that the step gives out energy. Single points in PySCF, in a triple-zeta basis with diffuse functions (quadruple zeta for CCSD(T)), on ωB97X-D3(BJ) structures, with a shared spin–orbit shift and, unless the value is vertical, zero-point energy. A member may never have been made. Each ion has the lowest form that any start reached. Other isomers weren't searched for, and may lie lower. The check that follows covers only the members that are marked as within it. On 16 measured thresholds of dissociative ionisation (of halomethanes, three hydrides and three carbonyls), ωB97M-V is off by a mean of 0.25 eV (2.1%), which passes the limit of 3% that was set beforehand, as do its trends."], "members": [{"member": "e⁻ + BH(NEt2) → B(NEt2)⁺ + H + 2 e⁻ (X = H)", "ωB97M-V": 10.87, "PBE0-D3(BJ)": 10.75, "r²SCAN-D4": 10.78, "B2GP-PLYP-D3(BJ)": 10.87, "CCSD(T)": 10.95}, {"member": "e⁻ + BMe(NEt2) → B(NEt2)⁺ + CH3 + 2 e⁻ (X = Me)", "ωB97M-V": 10.83, "PBE0-D3(BJ)": 10.77, "r²SCAN-D4": 10.61, "B2GP-PLYP-D3(BJ)": 10.79, "CCSD(T)": 10.86}, {"member": "e⁻ + BCl(NEt2) → B(NEt2)⁺ + Cl + 2 e⁻ (X = Cl)", "ωB97M-V": 11.67, "PBE0-D3(BJ)": 11.66, "r²SCAN-D4": 11.67, "B2GP-PLYP-D3(BJ)": 11.66, "CCSD(T)": 11.71}], "agreement": {"margin": 0.05, "all methods": {"on_each_member's_sign": {"agree": 3, "disagree": 0}, "on_each_pair's_order": {"agree": 2, "disagree": 0, "too_close_to_tell": 1}}, "PBE0-D3(BJ) against ωB97M-V": {"on_each_member's_sign": {"agree": 3, "disagree": 0}, "on_each_pair's_order": {"agree": 2, "disagree": 0, "too_close_to_tell": 1}, "mean_difference": -0.0633, "mean_absolute_difference_as_percent_of_the_mean_size": 0.6, "mean_absolute_difference_in_changes_between_members_as_percent_of_their_mean_size": 13.1}, "r²SCAN-D4 against ωB97M-V": {"on_each_member's_sign": {"agree": 3, "disagree": 0}, "on_each_pair's_order": {"agree": 2, "disagree": 0, "too_close_to_tell": 1}, "mean_difference": -0.103, "mean_absolute_difference_as_percent_of_the_mean_size": 0.9, "mean_absolute_difference_in_changes_between_members_as_percent_of_their_mean_size": 26.2}, "B2GP-PLYP-D3(BJ) against ωB97M-V": {"on_each_member's_sign": {"agree": 3, "disagree": 0}, "on_each_pair's_order": {"agree": 2, "disagree": 0, "too_close_to_tell": 1}, "mean_difference": -0.0167, "mean_absolute_difference_as_percent_of_the_mean_size": 0.1, "mean_absolute_difference_in_changes_between_members_as_percent_of_their_mean_size": 4.8}, "CCSD(T) against ωB97M-V": {"on_each_member's_sign": {"agree": 3, "disagree": 0}, "on_each_pair's_order": {"agree": 2, "disagree": 0, "too_close_to_tell": 1}, "mean_difference": 0.05, "mean_absolute_difference_as_percent_of_the_mean_size": 0.4, "mean_absolute_difference_in_changes_between_members_as_percent_of_their_mean_size": 6.0}}}]}